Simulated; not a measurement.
{"formula": "CuGaGeS4", "space_group": "I-4", "property": "spin–orbit splittings at the band edges", "method": {"name": "r²SCAN with spin–orbit coupling", "program": "dft", "known_error": "In our tests on 11 semiconductors with no atom heavier than tellurium, r²SCAN's split-off energies were typically 5% under the measured ones (in Carrier and Wei, arXiv:cond-mat/0403409), while its gaps are usually too narrow, and its spin splittings have had only one test against measurement (Sakano et al., arXiv:1205.3005)."}, "notes": ["The bands, and so the gap, were made self-consistent with spin–orbit coupling, with no atom moved.", "The remaining notes are on the crystal's structure and ground state.", "r²SCAN puts Cu's and Ag's filled d levels too high, so such a compound's gap is typically 0.6 to 1.1 eV too narrow, and can close."], "values": {"r²SCAN_gap_without_the_coupling_eV": 1.92, "r²SCAN_gap_with_the_coupling_eV": 1.91, "valence_top_at": "Γ", "conduction_bottom_at": "Γ", "valence_spin_splitting_meV": 0, "valence_spin_splitting_coefficient_α_eV_Å": 0.07, "conduction_spin_splitting_meV": 0, "conduction_spin_splitting_coefficient_α_eV_Å": "under 0.05"}, "structure": {"cell": {"a": 5.246, "c": 10.254}, "sites": [["Cu", "2a", 0, 0, 0], ["Ga", "2c", 0, 0.5, 0.25], ["Ge", "2b", 0, 0, 0.5], ["S", "8g", 0.2367, 0.2533, 0.6278]], "relaxed_in": "r²SCAN", "starting_structure": "a calculated one, made by putting other elements into a structure from the Materials Project or the Crystallography Open Database and relaxing it with the learned potential PET-OMat"}, "ground_state": {"method": "r²SCAN", "program": "dft", "energy_above_hull_meV_per_atom": 2, "magnetic_order": "none"}, "notes_on_the_results": {"notes": ["Without the coupling, the valence edge at Γ has three levels within 21 meV. With it, the second pair of levels there lies 22 meV lower than the first, and the third 36 meV lower. The closest fit to one threefold level has a split-off energy of 23 meV. That doesn't count as a value, since unrelated levels can fit so small an energy by chance.", "Without the coupling, the conduction edge isn't a threefold level that lies clear of the other bands, so it gets no split-off energy.", "Spins at the valence edge: the band's two branches lie within 1 meV of each other. Near Γ they part by 2αk, with a linear coefficient α of 0.07 eV Å across [0 0 1] and next to nothing along it. The spins turn the opposite way to k as k goes round the point, in Dresselhaus's pattern. Their component along any one axis makes up at most 50% of their squared length, with each direction of k weighted by its splitting squared. Rashba's pattern makes up 0% of the spins' squared length, with the same weights.", "Spins at the conduction edge: the band's two branches lie within 1 meV of each other. Near Γ they have no splitting that is linear in k, or one with a coefficient under 0.05 eV Å. The fit gives about 0.036, which is too small to be resolved here."]}, "run_times": {"this_property": ["r²SCAN+SOC single point with band energies (7 atoms, 75 k-points, with a search for the band edges over many further k-points): 21 s on 16 vCPUs (AMD EPYC)."]}}